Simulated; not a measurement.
{"subject": "Diffusion of one Cu adatom on Ta(110) with Pd in a quarter of its top layer", "series": ["Adatoms on Ta(110) with Pd in a quarter of its top layer, in which the adatom changes", "Cu adatoms on Ta(110), with a solute in a quarter of its top layer, in which the solute changes"], "substrate": "The cell has Pd₄Ta₆₀ and one adatom, in 11.41 × 11.41 Å at 109°, and is 22.5 Å high. It was cut from the bcc crystal (a = 3.294 Å in r²SCAN+rVV10), with close-packed rows along x, and its lowest 32 atoms are held. The added element's arrangement is a chosen model, p(2×2), and wasn't compared with others, such as mixed, clustered or misfitted ones. The clean slab was relaxed in each semilocal method, also from one random shake, which found nothing lower by over 0.02 eV. No other reconstruction was tried, whatever the real face does.", "method": {"r²SCAN+rVV10": "Plane-wave PAW in the DFT code, with a cutoff of 450 eV (the middle of a smooth one), 3 × 3 k-points centred on Γ, Gaussian smearing of 0.15 eV extrapolated to zero, and a dipole correction. Sites and saddles were run without spin, unless a test of each found a lower magnetic state. Each site and saddle is converged to 0.03 eV/Å on DFT's own forces, and each saddle's DFT curvature along its path is negative or nearly zero, unless a doubt says otherwise. Forces had an SCF tolerance of 1e-6 eV an atom, which is looser than the default. Each energy had the default, and the program's search for lower electronic states.", "PBEsol": "Converged in the same way at its own lattice constant (-0.4%), with a cutoff of 420 eV. Its points began at r²SCAN+rVV10's, and it had no search of its own for other sites or paths.", "RPBE": "Converged in the same way at its own lattice constant (+1.4%), with a cutoff of 420 eV. r²SCAN+rVV10's points didn't give its barriers, so it had a search of its own, from those paths.", "search": "The learned potential PET-MAD-S v1.6.0 and then PET-OMAD-S v1.0.0, corrected to this case's 21 r²SCAN+rVV10 points, proposed the structures. From 13 unlike places it found 2 sites and traced 4 paths between sites, and 5 exchanges with one surface atom, of which DFT followed the lowest if it came within about 0.6 eV of the hops. Every energy here is DFT's, but which sites a saddle joins, and the stability of each point in other directions, rest on that corrected potential. An exchange that DFT didn't follow can still end far below the adatom's lowest site.", "left_out": "The energies have no zero-point or thermal part, and no spin–orbit coupling. The cell is neutral, and the surface has no defects but those named."}, "known_errors": ["No measurement on a strained, capped, alloyed or partly covered metal was compared. Against 87 measured barriers on flat faces, mostly of metals, r²SCAN+rVV10's median error is 26% (0.08 eV), more often too high than too low, which misses our mark of 20%. Between cases that share an adatom or a substrate and differ by over 0.1 eV, it has the right order in 169 of 186 pairs, with a mean error of 47% of the mean difference. The measurements have errors too, and those of different laboratories sometimes differ severalfold. On the 67 that all three have, the median errors are 25% in r²SCAN+rVV10, 26% in PBEsol and 19% in RPBE.", "Against 26 measured adsorption energies of metal atoms, nearly all on metals, r²SCAN+rVV10's median error is 26% (0.53 eV; always guessing the measured median gives 15%), and it binds too strongly in 21. That misses our mark of 10%.", "A harder search from other starts, begun on another potential, was made for 24 random cases of this sort. It changed none of 31 barriers by over 0.03 eV, and 2 more had a value in only one of the searches. Rearranged structures are only met by chance, and it met one over 0.1 eV below the usual search's lowest in 1 of those cases. In one its lowest site was 1.6 eV (20%) higher.", "In 15 random cases on flat metals, two more layers with a finer k-mesh and more vacuum changed barriers by a mean of 0.01 eV (2% of their mean size) and at most 0.03 eV, and adsorption energies by a mean of 0.04 eV (1% or less of their mean size) and at most 0.14 eV. In 1 case the larger cell gave no barrier. In one more the two cells' lowest sites were unlike structures, 2.8 eV apart.", "In 11 random cases on flat metals, a wider cell changed barriers by a mean of 0.01 eV (3% of their mean size) and at most 0.07 eV, and adsorption energies by a mean of 0.04 eV (1% of their mean size) and at most 0.11 eV. In one more the two cells' lowest sites were unlike structures, 1.1 eV apart."], "meanings": "An adsorption energy is from the clean slab and the free atom, and is negative where the atom binds. A barrier for hopping is the highest saddle on the lowest route that was found from the adatom's lowest site to a copy of it, less that site's energy. A structure counts as rearranged, and not as a site, if an atom of the slab has left its place, or if the adatom lies over 2 Å below where it would touch the slab from above (by covalent radii).", "energies_eV": {"barrier for hopping, in the easiest direction": {"r²SCAN+rVV10": 0.423, "PBEsol": 0.425, "RPBE": 0.424}, "adsorption energy": {"r²SCAN+rVV10": -3.843, "PBEsol": -3.768, "RPBE": -3.018}}, "agreement_between_methods": ["The barrier for hopping spans 0.002 eV among these 3 methods, or 0% of their mean size.", "The adsorption energy spans 0.825 eV among these 3 methods, or 23% of their mean size.", "They agree on the sign of each energy that more than one of them gives."], "rates_per_second": {"about": "At 25, 100, 250 and 400 °C, for crossing one copy of that saddle from the site that its barrier counts from, by transition-state theory with no tunnelling or recrossing. Every method takes r²SCAN+rVV10's prefactors, which treat the adatom alone, on a held slab, as a quantum harmonic oscillator. The prefactors haven't been checked against measurements, and an error of 0.1 eV in a barrier changes a rate 49-fold at 25 °C and 5.6-fold at 400 °C.", "hopping, in the easiest direction": {"prefactor": "2.1e12, 2.1e12, 2.1e12, 2.1e12 (from vibrations of 2.2, 3.8 and 5.0 THz at the site, and 3.8 and 5.3 THz across the saddle)", "r²SCAN+rVV10": "1.5e5, 4.1e6, 1.8e8, 1.4e9", "PBEsol": "1.4e5, 3.8e6, 1.7e8, 1.4e9", "RPBE": "1.4e5, 4.0e6, 1.7e8, 1.4e9", "fastest_over_slowest": "1.1, 1.1, 1, 1"}}, "routes_in_r²SCAN+rVV10": {"barrier for hopping, in the easiest direction": "Routes of this height span the whole plane. On the corrected potential one of them has 2 moves, of 2.5 and 3.2 Å, and advances by (-5.7, 0.0) Å."}, "sites_and_saddles_in_r²SCAN+rVV10": {"lowest site": {"place": "a long bridge (the lattice's own site)", "nearest_neighbours_A": "1 Pd at 2.52, 1 Ta at 2.54, 2 Ta at 2.78", "height_over_the_clean_slab's_outermost_atom_A": 1.7, "most_displaced_atom_of_the_slab": "Ta, by 0.20 Å", "adatom's_Bader_charge_e": -0.35, "adatom's_Hirshfeld_moment_muB": 0.0, "change_in_the_work_function_eV": -0.08, "atoms_around_the_adatom_A": "Cu 0.00 0.00 0.00; Pd -1.02 -1.44 -1.81; Ta 1.10 1.56 -1.67; Ta -1.74 1.37 -1.67; Ta 1.87 -1.19 -1.67; Ta 0.05 0.08 -3.91"}, "saddle of the hop": {"energy_over_the_lowest_site_eV": 0.423, "place": "a short bridge", "nearest_neighbours_A": "1 Pd at 2.44, 1 Ta at 2.49", "height_over_the_clean_slab's_outermost_atom_A": 1.83, "most_displaced_atom_of_the_slab": "Pd, by 0.15 Å", "adatom's_Bader_charge_e": -0.25, "adatom's_Hirshfeld_moment_muB": 0.0, "change_in_the_work_function_eV": -0.12, "adatom's_rough_share_of_the_motion_along_the_path": 0.96, "atoms_around_the_adatom_A": "Cu 0.00 0.00 0.00; Pd -1.45 -0.01 -1.97; Ta 1.67 0.00 -1.85; Ta -0.35 -2.63 -1.77; Ta 0.59 2.62 -1.77; Ta -2.26 2.71 -1.82; Ta 2.50 -2.71 -1.83"}, "other site 1": {"energy_over_the_lowest_site_eV": 0.051, "place": "0.3 Å from a threefold site", "nearest_neighbours_A": "2 Ta at 2.59, 1 Ta at 2.66", "height_over_the_clean_slab's_outermost_atom_A": 1.93, "most_displaced_atom_of_the_slab": "Ta, by 0.05 Å", "adatom's_Bader_charge_e": -0.46, "adatom's_Hirshfeld_moment_muB": 0.0, "change_in_the_work_function_eV": -0.14, "atoms_around_the_adatom_A": "Cu 0.00 0.00 0.00; Ta -0.59 -1.65 -1.90; Ta 1.36 1.11 -1.90; Ta -1.51 1.07 -1.90; Pd 2.29 -1.62 -2.02; Ta 0.35 -0.25 -4.13"}}, "in_the_other_searches": {"RPBE": {"lowest site": {"place": "0.3 Å from a threefold site", "nearest_neighbours_A": "2 Ta at 2.66, 1 Ta at 2.70", "size_of_the_adatom's_moment_muB": 0.0}, "saddle of the easiest hop": {"place": "a short bridge", "nearest_neighbours_A": "1 Pd at 2.53, 1 Ta at 2.55", "size_of_the_adatom's_moment_muB": 0.0}}}, "clean_surface": {"work_function_eV": {"r²SCAN+rVV10": 4.55, "PBEsol": 4.51, "RPBE": 4.25}, "top_layer's_d_band_centre_from_the_Fermi_level_eV": {"r²SCAN+rVV10": {"Pd": -3.0, "Ta": 1.03}}}, "free_atom": {"moment_muB": {"r²SCAN+rVV10": 1.0, "PBEsol": 1.0, "RPBE": 1.0}}, "run_times": ["r²SCAN+rVV10 relaxation of a bulk metal in the DFT code (1 atoms): 12 s on 8 vCPUs (AMD EPYC).", "r²SCAN+rVV10 relaxation of a clean slab (64 atoms): 932 s on 16 vCPUs (AMD EPYC).", "search for sites and paths on the learned potential PET-MAD-S v1.6.0 (65 atoms): 400 s on 8 vCPUs (AMD EPYC).", "r²SCAN+rVV10 single points that steer the search in the DFT code, 3 runs (65 atoms): 321 to 825 s each on 16 vCPUs (AMD EPYC 9755, Intel Xeon).", "search for sites and paths on the learned potential PET-OMAD-S v1.0.0, corrected to the DFT points so far, 5 runs (65 atoms): 116 to 415 s each on 8 vCPUs (AMD EPYC, Intel Xeon).", "r²SCAN+rVV10 points that settle a minimum, and its search for lower states, in the DFT code, 2 runs (65 atoms): 1,150 to 2,743 s each on 16 vCPUs (AMD EPYC, AMD EPYC 9755).", "r²SCAN+rVV10 points that settle a saddle, and its search for lower states, in the DFT code, 2 runs (65 atoms): 1,710 to 2,014 s each on 16 vCPUs (AMD EPYC, Intel Xeon 6975P-C).", "r²SCAN+rVV10 single point of a clean slab, with the search for lower states, in the DFT code (64 atoms): 1,003 s on 16 vCPUs (AMD EPYC).", "r²SCAN+rVV10 states of a free atom in the DFT code (1 atoms): 31 s on 8 vCPUs (AMD EPYC).", "r²SCAN+rVV10 single points for the adatom's vibrations in the DFT code, 2 runs (65 atoms): 649 to 703 s each on 16 vCPUs (Intel Xeon, Intel Xeon 6975P-C).", "PBEsol relaxation of a bulk metal in the DFT code (1 atoms): 8 s on 8 vCPUs (AMD EPYC).", "PBEsol relaxation of a clean slab, 2 runs (64 atoms): 44 to 1,097 s each on 16 vCPUs (AMD EPYC, Intel Xeon).", "PBEsol single point of a clean slab, with the search for lower states, in the DFT code (64 atoms): 699 s on 16 vCPUs (Intel Xeon 6975P-C).", "PBEsol states of a free atom in the DFT code (1 atoms): 11 s on 8 vCPUs (AMD EPYC).", "PBEsol points that settle a minimum, and its search for lower states, in the DFT code, 2 runs (65 atoms): 500 to 551 s each on 16 vCPUs (AMD EPYC).", "PBEsol points that settle a saddle, and its search for lower states, in the DFT code, 2 runs (65 atoms): 814 to 1,605 s each on 16 vCPUs (Intel Xeon 6975P-C, Intel Xeon Platinum 8375C).", "RPBE relaxation of a bulk metal in the DFT code (1 atoms): 9 s on 8 vCPUs (AMD EPYC).", "RPBE relaxation of a clean slab, 2 runs (64 atoms): 64 to 651 s each on 16 vCPUs (Intel Xeon).", "RPBE single point of a clean slab, with the search for lower states, in the DFT code (64 atoms): 567 s on 16 vCPUs (AMD EPYC).", "RPBE states of a free atom in the DFT code (1 atoms): 11 s on 8 vCPUs (AMD EPYC).", "RPBE points that settle a minimum, and its search for lower states, in the DFT code, 2 runs (65 atoms): 610 to 1,172 s each on 16 vCPUs (AMD EPYC, Intel Xeon).", "RPBE points that settle a saddle, and its search for lower states, in the DFT code, 2 runs (65 atoms): 868 to 2,511 s each on 16 vCPUs (Intel Xeon 6975P-C, Intel Xeon Platinum 8259CL).", "RPBE single points that steer the search in the DFT code (65 atoms): 401 s on 16 vCPUs (AMD EPYC)."]}